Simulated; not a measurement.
{"step": "SiHCl2* → SiCl2* + H*", "face": "Cu(111)", "about": "Part of a network of reactions for the thermal atomic layer deposition of Cu on itself. The slab was cut from the crystal at rev-vdW-DF2's lattice (a = 3.608 Å), and is 6.2 Å thick, with its lowest 50% of atoms held. In rev-vdW-DF2's tests of this slab with Cl, CO and an adatom, a finer k-mesh than the energies' moved an energy of adsorption by up to 0.02 eV (1.4%), a wider cell (where the site was the same) by 0.03 eV (2.2%), and more held layers by 0.04 eV (3.0%), where the percentages are of those energies' mean size.", "method": "Plane-wave PAW DFT in our DFT code. rev-vdW-DF2 made the structures and vibrations, from starts that learned potentials proposed, and r²SCAN+rVV10, optB88-vdW and RPBE are single points on those structures. optB88-vdW is close kin to rev-vdW-DF2, so their agreement shows little, and RPBE has no dispersion, so it binds large fragments too weakly. A star marks what is adsorbed. Each fragment is alone in its cell on a clean face, where a film that grows is crowded and rough. Energies are electronic, with no zero-point energy unless they say so. The slab is Cu64, with its lowest 32 atoms held, in a cell of 0.90 nm² by 22.5 Å, with a dipole correction. Its k-mesh is 2×2 shifted for structures and 4×4 shifted for energies, which are extrapolated from a Gaussian smearing of 0.2 eV. Each energy had a search for lower electronic states. rev-vdW-DF2's also tested for a magnet, and the other methods have spin only where it found one. Wavenumbers are with the slab held still, so by the reduced mass the stretch of a bond to one of its atoms is too low, by up to about half where that atom is much the lighter. Reactants and products are each at their lowest found, and apart, from runs that aren't among those timed here. Atoms count as bonded within 1.22 times the sum of their covalent radii plus 0.1 Å, and hollows of different stacking aren't told apart.", "search": "The learned potential PET-MAD began 18 scans and 40 guesses with the bonds half made, and refined the lowest, which it also tried at 24 other places. Another learned potential climbed from 32 copies of the lowest tops. DFT tried 3 of the lowest paths, and a lower one may exist. Moves between sites and conformers are taken to be faster than the step. One calculator jumped between all these structures, which is the likely cause of any warning on its trajectory's energy.", "known_errors": ["Against 15 barriers of small molecules on Ru, Rh, Ir and NiAl, derived from measurements (three are those of functionals that match molecular beams, one of them RPBE), the mean absolute error was 0.41 eV (46% of the mean size) in rev-vdW-DF2, 0.50 (55%) in r²SCAN+rVV10, 0.35 (39%) in optB88-vdW and 0.16 (18%) in RPBE. On average rev-vdW-DF2 put the 7 from the gas 0.56 eV (77%) too low, the 5 splittings on the surface 0.29 eV (31%) too low and the 3 recombinations 0.28 eV (22%) too high. In rev-vdW-DF2, 29 differences between them of over 0.2 eV (0.87 on average) were 58% off, and 86% had the right sign. So rev-vdW-DF2 missed our pass mark (0.2 eV and 25%, with differences under 50% off and 85% right in sign). RPBE met it. Trends between faces are barely tested. No measured case had a halogen, a precursor or a large ligand, or was on Mo or a silicide.", "A random 162 steps were searched again on PET-MAD alone, about three times as hard and from another seed. In rev-vdW-DF2 its top was over 0.1 eV lower (about 14% of a typical barrier) in 24, and that much higher in 11. Only 10 of the lower ones were converged saddles that lead to the products, and those were at most 0.5 eV lower.", "As a test of the program alone, VASP made r²SCAN+rVV10 single points on the same structures for 1099 steps of smaller fragments without spin. Its barriers differed from our DFT code's by a mean 0.004 eV (0.6% of their mean size), and by at most 0.03."], "outcome": "The top is a saddle that was converged on DFT's forces, with a negative curvature along its mode. DFT relaxations from its two sides gave the structures before and after it. Those could stop at 0.05 eV/Å, so either may be a shelf and no true minimum.", "top_above_the_reactants_eV": {"rev-vdW-DF2": 0.23, "r²SCAN+rVV10": 0.23, "optB88-vdW": 0.27, "RPBE": 0.26, "range": "0.04 eV, 16% of their mean size (0.04 eV without RPBE)"}, "reaction_energy_eV": {"rev-vdW-DF2": -0.04, "r²SCAN+rVV10": -0.06, "optB88-vdW": -0.01, "RPBE": -0.05, "range": "0.05 eV, of values near zero (0.05 eV without RPBE)", "signs": "too near zero to tell"}, "rates": {"about": "By transition-state theory, at kT/h over the highest in free energy of the top and the two sides, with no tunnelling, diffusion or count of equivalent paths. Where two fragments meet, a constant is per site, and is to be multiplied by both coverages. The adsorbate's atoms vibrate harmonically on a rigid slab, with imaginary modes and those under 50 cm⁻¹ raised to that, which understates the entropy of what is loosely bound.", "°C": [200, 300, 400], "forward": {"rev-vdW-DF2_zero_point_change_to_the_top_eV": -0.08, "rev-vdW-DF2_prefactor_over_the_top_at_300_°C_per_s": "1.3e+13", "log10_rate_constant_per_s": {"rev-vdW-DF2": [11.5, 11.8, 12.1], "r²SCAN+rVV10": [11.4, 11.8, 12.1], "optB88-vdW": [11.0, 11.5, 11.8], "RPBE": [11.2, 11.6, 11.9], "range": [0.5, 0.3, 0.3], "range_without_RPBE": [0.5, 0.3, 0.3]}}, "backward": {"rev-vdW-DF2_zero_point_change_to_the_top_eV": -0.05, "rev-vdW-DF2_prefactor_over_the_top_at_300_°C_per_s": "1.0e+13", "log10_rate_constant_per_s": {"rev-vdW-DF2": [10.6, 11.0, 11.4], "r²SCAN+rVV10": [10.3, 10.9, 11.2], "optB88-vdW": [10.4, 10.9, 11.3], "RPBE": [10.2, 10.8, 11.2], "range": [0.4, 0.2, 0.2], "range_without_RPBE": [0.3, 0.1, 0.2]}}}, "in_rev-vdW-DF2": {"apart": {"SiHCl2*": "Si to 2 Cu; H to 1 Cu", "SiCl2*": "Si to 3 Cu", "H*": "H to 3 Cu"}, "along_the_path": {"before": {"eV_against_the_top_on_the_structures_mesh": -0.22, "parting_Si2–H3_Å": 1.61, "bonded": "Si to 2 Cu; H to 1 Cu"}, "top": {"eV_against_the_top_on_the_structures_mesh": 0.0, "parting_Si2–H3_Å": 2.17, "bonded": "Si to 2 Cu; H to 1 Cu"}, "after": {"eV_against_the_top_on_the_structures_mesh": -0.2, "parting_Si2–H3_Å": 3.1, "bonded": "Si to 3 Cu; H to 3 Cu"}}, "at_the_top": {"bonds_to_the_slab_Å": {"Si2–Cu(s)": [2.28, 2.31], "H3–Cu(s)": [1.58]}, "own_bonds_Å": {"Cl1–Si2": 2.09, "Si2–Cl4": 2.09}, "bader_charge_e": -0.11, "bader_charges_e": {"Cl1": -0.72, "Si2": 1.54, "H3": -0.21, "Cl4": -0.72}, "work_function_eV": {"clean": 5.02, "with_it": 5.18}, "d_band_centre_of_the_bonded_atoms_when_clean_eV": -2.44, "largest_move_of_a_slab_atom_Å": 0.07, "wavenumbers_cm-1": "636i 22 41 62 70 119 207 228 288 488 500 1517", "structure_Å": "Cl1 0.00 0.00 3.21; Si2 1.36 -0.89 1.90; H3 2.42 0.92 1.34; Cl4 2.84 -1.64 3.16; Cu(s) 0.65 -2.08 0.06; Cu(s) 1.97 0.21 0.00"}}, "run_times": ["a search for a fragment's poses with the learned potential PET-MAD (68 atoms): 340 s on 16 vCPUs (AMD EPYC).", "a search for a step's saddles with the learned potential PET-MAD (68 atoms): 409 s on 16 vCPUs (AMD EPYC).", "rev-vdW-DF2 search for a saddle and its ends in our DFT code, with the learned potential PET-MAD choosing the steps, 2 runs (68 atoms): 325 to 757 s each on 16 vCPUs (AMD EPYC, Intel Xeon).", "rev-vdW-DF2 relaxation of a slab in our DFT code (64 atoms): 33 s on 16 vCPUs (AMD EPYC).", "rev-vdW-DF2 single point on a slab in our DFT code, with a search for lower electronic states, 3 runs (64 to 68 atoms): 61 to 339 s each on 16 vCPUs (AMD EPYC, Intel Xeon).", "r²SCAN+rVV10 single point on a slab in our DFT code, with a search for lower electronic states, 2 runs (64 to 68 atoms): 156 to 393 s each on 16 vCPUs (AMD EPYC, Intel Xeon).", "optB88-vdW single point on a slab in our DFT code, with a search for lower electronic states, 2 runs (64 to 68 atoms): 51 to 72 s each on 16 vCPUs (AMD EPYC, Intel Xeon).", "RPBE single point on a slab in our DFT code, with a search for lower electronic states, 2 runs (64 to 68 atoms): 39 to 42 s each on 16 vCPUs (AMD EPYC).", "searches for saddles and their ends with a learned potential, and not DFT (68 atoms): 15 s on one shared H100.", "rev-vdW-DF2 force constants of an adsorbate by finite differences in our DFT code (68 atoms): 588 s on 16 vCPUs (Intel Xeon)."]}